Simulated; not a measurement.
{"formula": "AgSn3Cl7", "space_group": "P2_1", "property": "electric field gradients and quadrupole couplings", "method": {"name": "r²SCAN+rVV10", "program": "dft", "known_error": "In our tests on 74 crystals, 83 quadrupole couplings of various elements lay typically 10% from the measured ones, and within 25% four times in five, though small ones can be far off."}, "notes": ["The gradients are for atoms at rest. Vzz is the tensor's principal value of largest size. A coupling is the size of eQVzz/h, for the isotope's tabulated quadrupole moment Q (Stone, IAEA, INDC(NDS)-0833, 2021). A site's number counts its element's sites in the structure's order.", "Spin–orbit coupling is left out, which can move the gradients at and beside Sn. In our tests it moved some heavy elements' by next to nothing, and Bi's in Bi₂Se₃ by over half.", "The remaining notes are on the crystal's structure and ground state.", "r²SCAN+rVV10 puts Cu's and Ag's filled d levels too high, so such a compound's gap is typically 1 to 2 eV too narrow, and can close.", "With spin–orbit coupling a gap in r²SCAN+rVV10 is usually too narrow, so it needn't be nearer the real one than the gap without."], "caution": "Some of these results are doubtful; see the notes after them.", "structure": {"cell": {"a": 6.912, "b": 10.762, "c": 8.606, "beta": 104.56}, "sites": [["Ag", "2a", -0.0271, 0, -0.0419], ["Sn", "2a", -0.0838, 0.3196, 0.6657], ["Sn", "2a", 0.3571, 0.4066, 0.4979], ["Sn", "2a", 0.4501, 0.1947, 1.0325], ["Cl", "2a", 0.1211, 0.516, 0.748], ["Cl", "2a", 0.0765, 0.2522, 1.0102], ["Cl", "2a", -0.017, 0.3704, 0.3731], ["Cl", "2a", 0.2225, 0.1887, 0.6776], ["Cl", "2a", 0.3389, 0.5507, 0.2523], ["Cl", "2a", 0.3538, 0.9691, 0.0564], ["Cl", "2a", 0.5252, 0.7147, 0.6506]], "relaxed_in": "r²SCAN+rVV10", "starting_structure": "a calculated one from the Alexandria database"}, "values": {"sites": {"Ag": {"Vzz_1e21_V_per_m2": -7.04, "asymmetry": 0.5}, "Sn1": {"Vzz_1e21_V_per_m2": -17.2, "asymmetry": 0.59}, "Sn2": {"Vzz_1e21_V_per_m2": -12.2, "asymmetry": 0.3}, "Sn3": {"Vzz_1e21_V_per_m2": -14.5, "asymmetry": 0.3}, "Cl1": {"Vzz_1e21_V_per_m2": 9.83, "asymmetry": 0.86, "Vzz_axis": "towards a neighbouring Sn", "isotope": "35Cl", "quadrupole_coupling_size_MHz": 19.4, "highest_NQR_line_MHz": 10.8}, "Cl2": {"Vzz_1e21_V_per_m2": 7.56, "asymmetry": 0.74, "Vzz_axis": "towards a neighbouring Sn", "isotope": "35Cl", "quadrupole_coupling_size_MHz": 14.9, "highest_NQR_line_MHz": 8.12}, "Cl3": {"Vzz_1e21_V_per_m2": -11.5, "asymmetry": 0.53, "Vzz_axis": "at 89° to its shortest bond (to Sn)", "isotope": "35Cl", "quadrupole_coupling_size_MHz": 22.7, "highest_NQR_line_MHz": 11.9}, "Cl4": {"Vzz_1e21_V_per_m2": 9.56, "asymmetry": 0.19, "Vzz_axis": "towards a neighbouring Sn", "isotope": "35Cl", "quadrupole_coupling_size_MHz": 18.9, "highest_NQR_line_MHz": 9.49}, "Cl5": {"Vzz_1e21_V_per_m2": 8.87, "asymmetry": 0.61, "Vzz_axis": "at 57° to its shortest bond (to Ag)", "isotope": "35Cl", "quadrupole_coupling_size_MHz": 17.5, "highest_NQR_line_MHz": 9.3}, "Cl6": {"Vzz_1e21_V_per_m2": 9.07, "asymmetry": 0.93, "Vzz_axis": "towards a neighbouring Sn", "isotope": "35Cl", "quadrupole_coupling_size_MHz": 17.9, "highest_NQR_line_MHz": 10.2}, "Cl7": {"Vzz_1e21_V_per_m2": 10.9, "asymmetry": 0.67, "Vzz_axis": "at 23° to its shortest bond (to Sn)", "isotope": "35Cl", "quadrupole_coupling_size_MHz": 21.5, "highest_NQR_line_MHz": 11.5}}}, "ground_state": {"method": "r²SCAN+rVV10", "program": "dft", "energy_above_hull_meV_per_atom": 45, "magnetic_order": "none"}, "notes_on_the_results": {"notes": ["By Löwdin's projections, Cl1's p orbital along the axis of Vzz holds 1.69 electrons, and the two across it 1.89 each on average; Cl3's p orbital along the axis of Vzz holds 1.94 electrons, and the two across it 1.73 each on average; Cl7's p orbital along the axis of Vzz holds 1.66 electrons, and the two across it 1.89 each on average. These counts move charge from anions to cations, so they compare only between sites with like neighbours, and to about 0.03 electron. In our tests such counts followed large changes of a gradient, but not always those of about 10%.", "Where the asymmetry is near 1, Vzz's sign and axis say little.", "The remaining notes are on the crystal's structure and ground state.", "The crystal's relaxation moved far from the starting structure."]}, "run_times": {"this_property": ["r²SCAN+rVV10 single point with electric field gradients (22 atoms, 72 k-points): 34 s on 16 vCPUs (Intel Xeon).", "r²SCAN+rVV10 single point (22 atoms, 72 k-points): 49 s on 16 vCPUs (Intel Xeon).", "Together these used 22 vCPU-minutes."]}}